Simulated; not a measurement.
{"formula": "NiCoGeO4", "space_group": "P4_122", "property": "refractive index and optical absorption", "method": {"name": "r²SCAN+U by independent particles, moved to HSE06's gap, without excitons, local fields, phonons or spin–orbit coupling", "program": "dft", "known_error": "We have no test on magnets, and in our tests on 54 other crystals with direct gaps over 1.2 eV, it missed the refractive index measured below the gap by 3% on average."}, "notes": ["In a magnet one shift for all transitions is crude, and those within an ion's own shell, which colour many such crystals, are missing.", "The onsets share the error of HSE06's gap. In our tests on 44 magnetic insulators of 3d metals, HSE06 missed the measured gap, mostly an edge of absorption, by 0.7 eV on average, and was usually too wide.", "The remaining notes are on the crystal's structure and ground state.", "In our tests on oxides, the gap in r²SCAN with a U missed measured ones by 0.5 eV on average, and was about as often too wide as too narrow.", "r²SCAN+U can choose the wrong magnetic order, or give one to a crystal that really has none."], "values": {"refractive_index_at_long_wavelengths": 1.97, "electronic_permittivity": 3.87, "refractive_index_at_589_nm": 2.01, "birefringence_at_long_wavelengths": 0.0, "birefringence_at_589_nm": 0.001, "abbe_number": 34, "onset_of_direct_absorption_at_1_per_μm_eV": 4.45, "onset_above_band_gap_eV": 0.92, "onset_of_direct_absorption_at_10_per_μm_eV": 4.79, "direct_absorption_at_589_nm_per_μm": 0, "efficiency_of_an_ideal_solar_cell_0.5_μm_thick_by_direct_absorption_percent": 0.0}, "structure": {"cell": {"a": 5.908, "c": 8.252}, "sites": [["Ni", "4a", 0, 0.2517, 0], ["Co", "4c", 0.2478, 0.2478, 0.375], ["Ge", "4b", 0.5, 0.2471, 0], ["O", "8d", 0.0345, 0.2677, 0.7502], ["O", "8d", 0.2686, 0.4805, 0.9813]], "relaxed_in": "r²SCAN+U (U = 2.4 eV on Ni and 2.3 eV on Co)", "starting_structure": "a guess, made by putting other elements into another crystal's structure, and relaxing or resizing it with learned potentials"}, "ground_state": {"method": "r²SCAN+U", "program": "dft", "energy_above_hull_meV_per_atom": 0, "magnetic_order": "antiferromagnetic"}, "notes_on_the_results": {"notes": ["Every transition is moved up by 0.96 eV, which makes the least direct gap 3.53 eV, as in HSE06. That is also its band gap.", "The transition across r²SCAN+U's least direct gap is forbidden or nearly so: its Kane energy 2|p|²/m is under 0.01 eV. The first transition at that point whose mean Kane energy is 1 eV or more lies 1.25 eV higher.", "Direct absorption that is under 1 per μm, but can still matter in a thick piece, begins at the least direct gap of 3.53 eV.", "Some polarisation reaches 1 per μm at 4.35 eV, and at 4.59 eV all of them do, a spread of 0.24 eV. By axis, it is first reached at 4.59 eV across c and 4.35 eV along c.", "Up to 11 eV, the mean ε₂, smoothed by 0.1 eV, has a peak of 3.4 at 7.9 eV."]}, "run_times": {"this_property": ["HSE06 single point with band energies (56 atoms, 8 k-points, bands at 2 k-points, spin-polarised): 2.0 min on 32 vCPUs (Intel Xeon).", "r²SCAN+U single point with independent-particle optics (56 atoms, 96 k-points, 48-point k-mesh for the optics, 510 bands, k·p interpolation between the k-points, spin-polarised): 7.8 min on 16 vCPUs (Intel Xeon).", "r²SCAN+U single point with independent-particle optics (56 atoms, 96 k-points, 1 k-point for the optics, 159 empty bands, spin-polarised): 6.3 min on 16 vCPUs (Intel Xeon).", "Together these used 4.8 vCPU-hours."]}}